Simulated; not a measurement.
{"formula": "YAu2GaAl", "space_group": "P4/nmm", "property": "Bader charges", "method": {"name": "r²SCAN, with Bader's analysis of the density", "program": "our DFT code", "known_error": "In our tests on over 100 crystals, our DFT code's and VASP's mean charges of an element differed by 0.01 e in the median, and by about 0.3 e at most, in perchlorates, where our DFT code's match a calculation with all the electrons."}, "notes": ["A Bader charge is not an oxidation state: in a salt it's usually smaller, and in an alloy it also counts how the atoms share the space.", "Our own script averages the atoms' charges, and gives any maximum of the density on a bond between two like atoms of a non-metal or metalloid to those atoms.", "Electrons between the atoms, as in an electride, count as an atom's unless the density has a maximum there.", "The values leave out spin–orbit coupling."], "structure": {"origin_choice": 2, "cell": {"a": 4.317, "c": 10.471}, "sites": [["Y", "2c", 0.25, 0.25, 0.2516], ["Au", "2a", 0.75, 0.25, 0], ["Au", "2c", 0.25, 0.25, 0.6367], ["Ga", "2b", 0.75, 0.25, 0.5], ["Al", "2c", 0.25, 0.25, 0.8699]], "relaxed_in": "r²SCAN", "starting_structure": "a calculated one from the Open Quantum Materials Database"}, "values": {"mean_charges_e": {"Y": 1.79, "Au": -1.92, "Ga": 0.31, "Al": 1.74}, "mean_basin_volumes_Å3": {"Y": 16.6, "Au": 28.7, "Ga": 15.7, "Al": 7.9}}, "ground_state": {"method": "r²SCAN", "program": "our DFT code", "energy_above_hull_meV_per_atom": 15, "magnetic_order": "none"}, "notes_on_the_results": {"notes": ["The remaining notes are on the crystal's structure and ground state.", "The crystal lies 15 meV per atom above another structure of this formula, one from OQMD in space group P4/nmm too but with its atoms arranged differently."]}, "run_times": {"this_property": ["Our DFT code, r²SCAN single point with Bader charges (10 atoms, 432 k-points): 30 s on 4 vCPUs (AMD EPYC)."]}}